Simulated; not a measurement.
{"property": "capture of carriers at a defect's level", "host": "Hf₀.₅Zr₀.₅O₂ in hafnia's polar orthorhombic form, with Hf and Zr in alternate (001) planes", "formula": "HfZrO4", "space_group": "Pc", "defect": "Sc on a site of Hf next to W on a site of Hf", "symbol": "Sc_Hf–W_Hf", "level": "(+2/+1)", "series": ["Capture at the levels of Sc_Hf–W_Hf in Hf₀.₅Zr₀.₅O₂ in hafnia's polar orthorhombic form, with Hf and Zr in alternate (001) planes", "Capture at the (+2/+1) level of Sc_Hf in Hf₀.₅Zr₀.₅O₂ in hafnia's polar orthorhombic form, with Hf and Zr in alternate (001) planes, alone and with a neighbouring defect", "Capture at the (+2/+1) level of W_Hf in Hf₀.₅Zr₀.₅O₂ in hafnia's polar orthorhombic form, with Hf and Zr in alternate (001) planes, alone and with a neighbouring defect"], "method": "Every value is calculated by DFT, and not measured, in our plane-wave PAW DFT code. Each is under its method's name: the screened hybrid HSE06; DD-r²SCAN, which is r²SCAN with a share of 1/ε∞ = 0.205 of unscreened exact exchange; the middle-range hybrid HISS; or plain r²SCAN, whose gap is too narrow. The cell has 144 sites, on r²SCAN's lattice, with one mean-value k-point and smooth cutoffs centred on 510 eV (HSE06 and HISS) and 540 eV (DD-r²SCAN and r²SCAN). Each charge's start came from a search of many sites, shapes and spins in r²SCAN and HSE06, on an earlier build. HSE06 relaxed those starts. To find two states that a downhill path joins, one charge's structure is then given the other charge and relaxed. Each method relaxed both states at those spins, and followed each along the line through the minima, with closed shells kept unpolarised. Lower electronic states were searched for at both minima's structures, and not at the other points. The points take a looser SCF tolerance than the default, which moved a test's energy by under 0.2 meV. Where the carrier leaves its orbital on the defect, the difference of the two curves is extended as a straight line. Levels have Kumagai and Oba's correction (Phys. Rev. B 89, 195205), and count from that method's own band edges. The ions beyond the cell are added, as a second vibration that a point charge displaces, to the relaxation energies, Huang–Rhys factors, light, barriers and cross-sections. Cross-sections follow Alkauskas, Yan and Van de Walle (Phys. Rev. B 90, 075202), on each method's anharmonic curves. All take HSE06's electron–phonon coupling with the bands within 26 meV of the edge, uncorrected for the cell's charge, and a point charge's Sommerfeld factor at HSE06's harmonic mean mass. That analysis is by our own code. There is no spin–orbit coupling, dispersion term, vibrational entropy or narrowing of the gap by vibrations.", "lab_check": {"result": "This kind missed most of the marks that were set before it was compared with measurements. Only its levels passed. The figures are HSE06's, mostly for Si, Ge and GaN, and no gate oxide or silicon nitride was checked.", "levels": "Passed in HSE06 and DD-r²SCAN, and missed in the other two. 55 of 57 were found, and missed by 0.13 eV on average (10% of the gap), and by up to 0.67. DD-r²SCAN's missed by 0.13, HISS's by 0.18 and r²SCAN's by 0.28. Differences within a host missed by 0.14 eV, which is 90% of their mean size, though those over 0.2 eV had the right sign in 93% of pairs. The only three in oxides (Ga₂O₃ and ZnO) were all about 0.4 eV too shallow (34 to 71% of their depth). HSE06's gaps of GaN and AlN are 8% too narrow, and the other hybrids' 5 to 16% too wide. Oxides' gaps may be further off.", "relaxation_energies": "Missed. 20 were too large by 0.17 eV on average (53% of the measured mean), as an offset and not a factor, and the other hybrids' were larger still. In GaN about 0.07 eV of that comes from how the measured ones are defined. Changes within a host were good to 28%, and those over 0.1 eV had the right sign in 96% of pairs. Ten phonon energies were 37% too low, largely as they leave out the ions beyond the cell.", "light": "Missed. All 16 energies were too low, by 0.45 eV on average (17%; DD-r²SCAN's missed by 12% and HISS's by 11%) and by up to 1.3 in ZnO, though changes over 0.2 eV within a host all had the right sign. Ten widths in GaN were within 11% on average, but their order was unreliable.", "cross_sections": "Missed badly. 30 of 44 got a value. The 16 that release under three times their relaxation energy were off by a median factor of 10, and by up to 10⁵. The other 14 were off by a median factor of about 6,000, and by up to 10¹⁰ or more, nearly all too low, as were all 7 at attractive centres.", "barriers": "Missed. The cross-sections' own had a value for only 11, which missed by 0.02 eV on average, or as much as their size. Of the 16 classical barriers on the curves, 8 were under 0.1 eV, and the rest were 0.12 to 2.3 eV. So a high barrier or a small cross-section here doesn't show that the real capture is slow."}, "known_error": "A random sample, of 69 levels of 25 defects, was repeated in HSE06 in a cell about twice as large, at one k-point. In gaps over 2 eV the levels moved by 0.3% of the gap on average, the relaxation energies by 1.5% of their mean and the barriers by 5% of theirs. In narrower gaps those were 1.3%, 7% and 27%, the last mostly in a few cases. Cross-sections typically moved under twofold, but at worst by over 10⁵ (in Ge). By the later, fuller set of those repeats, about one in nine distances between the minima, and one in seven Huang–Rhys factors, moved by 10% or more. Searching 26 crossings in all coordinates changed their barriers by about 20% of their mean, and lowered 5 by over 0.1 eV. In a small cell, VASP's HSE06 repeated 172 sums of the two relaxation energies to 0.3% of their mean in the wider gaps, and to 0.5% in the narrower. In one more it ended in another electronic state, and was 55% higher. A barrier that rests on an extended curve is rough. Searching 61 defects again, with three times the random moves, found a lower state at 7 of their 183 stable charges (4%).", "definitions": "Q is the mass-weighted distance along the straight line from the higher charge's minimum (x = 0) to the lower's (x = 1). A charge's relaxation energy is its energy at the other's structure above its own minimum. Its phonon energy is from the cell's curvature along Q about that minimum, and its Huang–Rhys factor counts the phonons in its relaxation. A barrier on the curves is the least classical energy at which the two states meet, with the carrier at its band's edge. Tunnelling or a crossing off the line can make a real activation energy far lower, and a repulsive centre's field adds to it. Marcus's is (released − λ)²/4λ, for the mean relaxation energy λ, where the two are within twofold. A capture is inverted if it releases more than the final charge's relaxation energy. Light's energies are vertical ones, between the level and that band's edge. They're given where they lie in the gap and both charges keep the carrier on the defect, and don't show that it glows. A width is at half height, for a Gaussian. It takes one vibration along the line for all those in the cell, and so is narrower than they would give wherever soft and stiff ones both take part. A cross-section is for direct capture by many phonons alone, into one final structure, and is the coefficient over √(3kT/m), with the density-of-states mass. It leaves out capture through excited or hydrogen-like states, other vibrations, Auger capture and light, so a real one can be far larger. The carrier is taken to be in its band, though many oxides trap holes by themselves. A host's atom between the sites, with an empty site beside it, has sometimes just swung aside by about 1 Å, with its bonds whole. A small v is a vacancy.", "notes_with_values_in_HSE06_unless_they_name_another_method": ["In this host HSE06 traps a hole with no defect, about 0.35 eV from its band's edge. So a defect binds one only by as much as its level is deeper than that.", "Some of these results are doubtful; see the notes after them."], "band_gap_eV": {"HSE06": 5.62, "DD-r²SCAN": 6.33, "HISS": 6.49, "r²SCAN": 4.47}, "level_above_valence_band_eV": {"HSE06": 0.47, "DD-r²SCAN": 0.89, "HISS": 1.01, "r²SCAN": -0.19}, "distance_between_the_minima_u½Å": {"HSE06": 2.82, "DD-r²SCAN": 2.88, "HISS": 2.96, "r²SCAN": 2.36}, "longest_move_of_an_atom_Å": {"HSE06": 0.16, "DD-r²SCAN": 0.17, "HISS": 0.17, "r²SCAN": 0.13}, "part_of_each_relaxation_energy_from_ions_beyond_the_cell_eV": 0.29, "states": [{"charge": 2, "net_spin_μB": 1, "structure_in_HSE06": "One Sc lies on a 7-fold site of Hf, with 7 O at 2.03 to 2.42 Å. One W lies on a 7-fold site of Hf, with 7 O at 1.79 to 2.24 Å. Those two atoms are 3.87 Å apart.", "relaxation_is_a_rough_one_from_an_extended_curve_in": "HSE06, DD-r²SCAN and r²SCAN", "relaxation_energy_eV": {"HSE06": 1.09, "DD-r²SCAN": 1.23, "HISS": 1.38, "r²SCAN": 0.82}, "phonon_energy_meV": {"HSE06": 31, "DD-r²SCAN": 31, "HISS": 32, "r²SCAN": 26}, "Huang_Rhys_factor": {"HSE06": 30.0, "DD-r²SCAN": 34.0, "HISS": 37.0, "r²SCAN": 24.0}}, {"charge": 1, "net_spin_μB": 0, "structure_in_HSE06": "One Sc lies on a 7-fold site of Hf, with 7 O at 2.05 to 2.42 Å. One W lies on a 7-fold site of Hf, with 7 O at 1.79 to 2.20 Å. Those two atoms are 3.85 Å apart.", "relaxation_energy_eV": {"HSE06": 1.28, "DD-r²SCAN": 1.34, "HISS": 1.44, "r²SCAN": 1.0}, "phonon_energy_meV": {"HSE06": 34, "DD-r²SCAN": 34, "HISS": 35, "r²SCAN": 34}, "Huang_Rhys_factor": {"HSE06": 33.0, "DD-r²SCAN": 34.0, "HISS": 37.0, "r²SCAN": 24.0}}], "electron_capture": {"reaction": "Sc_Hf–W_Hf(+2) + e⁻ → Sc_Hf–W_Hf(+1)", "centre": "attractive", "energy_released_eV": {"HSE06": 5.15, "DD-r²SCAN": 5.45, "HISS": 5.49, "r²SCAN": 4.65}, "barrier_on_the_curves_eV": {"HSE06": "over 2.5", "DD-r²SCAN": "over 2.5", "HISS": "over 2.5", "r²SCAN": "over 2.5"}, "Marcus's_barrier_eV": {"HSE06": "over 2.5", "DD-r²SCAN": "over 2.5", "HISS": "over 2.5", "r²SCAN": "over 2.5"}, "emitted_light_eV": {"HSE06": 3.87, "DD-r²SCAN": 4.1, "HISS": 4.05, "r²SCAN": 3.66}, "its_width_at_0_K_eV": {"HSE06": 0.55, "DD-r²SCAN": 0.56, "HISS": 0.57, "r²SCAN": 0.53}, "doubts_on_the_cross_section": "In HSE06 the capture releases over three times its relaxation energy, where one vibration gives far too little, and other routes usually take over. An attractive centre often captures much faster through its hydrogen-like states.", "direct_multiphonon_cross_section_at_300_K_cm²": {"HSE06": "under 1e-24", "DD-r²SCAN": "under 1e-24", "HISS": "under 1e-24", "r²SCAN": "under 1e-24"}, "in_HSE06": {"coupling_eV_per_u½Å": 0.014, "coupling_taken_at": "Sc_Hf–W_Hf(+2)", "Sommerfeld_factor_at_300_K": 18.0}}, "hole_capture": {"reaction": "Sc_Hf–W_Hf(+1) + h⁺ → Sc_Hf–W_Hf(+2)", "centre": "repulsive", "energy_released_eV": {"HSE06": 0.47, "DD-r²SCAN": 0.89, "HISS": 1.01, "r²SCAN": -0.19}, "barrier_rests_on_an_extended_curve_in": "DD-r²SCAN and r²SCAN", "barrier_on_the_curves_eV": {"DD-r²SCAN": 0.03, "HISS": 0.03}, "Marcus's_barrier_eV": {"HSE06": 0.11, "DD-r²SCAN": 0.03, "HISS": 0.03, "r²SCAN": 0.33}, "absorbed_light_that_frees_the_carrier_eV": {"HSE06": 1.75, "DD-r²SCAN": 2.23, "HISS": 2.45, "r²SCAN": 0.81}, "direct_multiphonon_cross_section_at_300_K_cm²": {"HSE06": 1e-17, "DD-r²SCAN": 1.9e-16, "HISS": 1.8e-16, "r²SCAN": 8.1e-22}, "its_range_among_the_hybrids_in_decades": 1.3, "in_HSE06": {"coupling_eV_per_u½Å": 0.035, "coupling_taken_at": "Sc_Hf–W_Hf(+2)", "Sommerfeld_factor_at_300_K": 0.016, "coefficient_at_300_K_cm³_per_s": 7.6e-11, "cross_section_cm²": {"150 K": 7.7e-19, "450 K": 3.7e-17}, "its_activation_energy_near_300_K_eV": 0.09}}, "agreement_between_methods": {"the_level_lies": {"in the gap's lower half": "HSE06, DD-r²SCAN and HISS", "outside the gap": "r²SCAN"}, "the_lower_barrier_on_the_curves_is": {"the hole's": "HSE06, DD-r²SCAN, HISS and r²SCAN"}, "the_electron's_capture_is": {"inverted": "HSE06, DD-r²SCAN, HISS and r²SCAN"}, "the_hole's_capture_is": {"not inverted": "HSE06, DD-r²SCAN, HISS and r²SCAN"}, "range_of_λ_among_the_hybrids_as_percent_of_its_mean": 17}, "atoms_in_HSE06": {"orbital_that_takes_the_carrier": "By Löwdin's projections at x = 0.5 and one k-point, which can make like atoms differ, it has 67% on O10 (mostly p) and 8% on O13 (mostly p), and 5% on the half of the atoms that is furthest from the defect.", "bonds_and_near_distances_that_change_most_Å_from_+2_to_+1": ["Zr1–O10 2.264 → 2.089", "O10–Hf1 2.272 → 2.126", "O9–Sc1 2.125 → 2.250", "Zr1–O14 2.195 → 2.315", "O10–Sc1 2.154 → 2.046", "Hf1–O15 2.058 → 2.135"], "columns": "atom | place at x = 0, in Å from the defect's middle | move to x = 1, in Å | moments at x = 0 and 1, in μB | Bader charges likewise", "nearest_atoms": ["Sc1 | -1.32 1.41 0.06 | -0.07 -0.14 -0.05 | 0.01 0.00 | 2.18 2.19", "W1 | 1.32 -1.41 -0.06 | 0.00 -0.03 -0.01 | 0.00 0.00 | 3.23 3.23", "O1 | 0.50 0.03 -0.73 | 0.02 -0.03 -0.01 | 0.01 0.00 | -1.15 -1.14", "O2 | 2.18 -2.65 -1.26 | 0.04 -0.03 0.00 | 0.00 0.00 | -1.27 -1.27", "O3 | 0.10 -2.37 1.10 | -0.01 -0.01 0.01 | 0.00 0.00 | -1.29 -1.29", "O4 | 1.79 -0.47 1.58 | -0.01 -0.01 0.00 | 0.00 0.00 | -1.27 -1.28", "O5 | 3.01 -0.49 -0.68 | 0.01 -0.01 -0.01 | 0.00 0.00 | -1.30 -1.31", "O6 | -2.71 2.30 1.25 | -0.02 -0.02 -0.02 | 0.00 0.00 | -1.37 -1.37", "O7 | -0.21 2.56 -1.33 | -0.03 -0.04 0.00 | 0.00 0.00 | -1.39 -1.40", "O8 | -0.79 0.27 1.77 | 0.00 -0.01 0.03 | 0.01 0.00 | -1.35 -1.35", "O9 | -0.06 2.65 1.23 | -0.02 -0.02 -0.01 | 0.00 0.00 | -1.37 -1.37", "O10 | -2.21 -0.35 -0.81 | -0.01 -0.06 -0.01 | 0.79 0.00 | -0.84 -1.37", "O11 | 2.59 -2.75 1.16 | 0.00 0.00 0.01 | 0.00 0.00 | -1.35 -1.35", "O12 | -0.31 -2.34 -1.29 | 0.06 -0.04 0.00 | 0.03 0.00 | -1.33 -1.34", "O13 | -4.78 0.23 -0.80 | -0.08 0.03 0.01 | 0.06 0.00 | -1.35 -1.38", "Hf1 | -4.01 -1.48 -0.01 | 0.09 0.07 -0.04 | 0.00 0.00 | 2.78 2.78", "Zr1 | -1.64 -1.46 -2.70 | -0.03 0.07 0.12 | 0.00 0.00 | 2.74 2.74", "O14 | -0.06 -2.43 -3.87 | 0.01 0.00 0.01 | 0.00 0.00 | -1.38 -1.38", "O15 | -5.32 -2.46 1.23 | 0.02 0.02 -0.02 | 0.00 0.00 | -1.38 -1.39"]}, "curves_in_HSE06": {"columns": "x | Q in u½Å | the cell's energy in eV above its own minimum, of Sc_Hf–W_Hf(+2) | of Sc_Hf–W_Hf(+1). Brackets mark a point that the curve leaves out, as one charge's electrons are changing their state there or before it, and a dash one that wasn't obtained.", "points": ["-1.69 | -4.77 | 2.602 | 6.457", "-1.24 | -3.51 | 1.400 | 4.606", "-0.82 | -2.30 | 0.601 | 3.100", "-0.40 | -1.13 | 0.143 | 1.895", "0.00 | 0.00 | 0.000 | 0.998", "0.25 | 0.70 | 0.056 | 0.573", "0.50 | 1.41 | 0.217 | 0.260", "0.75 | 2.11 | 0.467 | 0.067", "1.00 | 2.82 | (0.686) | 0.000", "1.36 | 3.85 | (0.825) | 0.151", "1.72 | 4.85 | – | 0.616", "2.07 | 5.84 | – | 1.418", "2.43 | 6.84 | – | 2.622"]}, "host_crystal": {"primitive_cell_Å": ["0.0000 5.0511 0.0000", "-0.0077 0.0000 5.0781", "5.2654 0.0000 -0.0080"], "supercell_matrix": [[-2, 1, -1], [1, -2, -1], [-1, -2, 1]], "nearest_image_Å": 12.5, "means_over_directions_in_r²SCAN": {"optical_permittivity": 4.88, "static_permittivity": 23.6, "mean_longitudinal_optical_phonon_meV": 83}, "masses_of_one_band_and_valley_in_HSE06": {"electron": {"density_of_states": 1.8, "harmonic_mean": 1.8}, "hole": {"density_of_states": 2.5, "harmonic_mean": 1.7}}}, "notes_on_the_results": {"notes_with_values_in_HSE06_unless_they_name_another_method": ["The search for starts, in HSE06 or r²SCAN, met a state a little under its own lowest Sc_Hf–W_Hf(+2), at this charge or another, in which the host had rearranged further or another defect had formed. That state wasn't taken as a start.", "In r²SCAN the level lies outside the gap, so one of the two charges would give up its carrier to a band.", "With no defect, this host traps two holes in HSE06 as an O–O bond, and this level is little deeper than that, if at all. "]}, "run_times": ["HSE06 relaxation and search for lower electronic states in our DFT code, 3 runs (144 atoms): 29 to 36 s each on one H100.", "HSE06 in our DFT code: both charges' relaxations, the points of both curves, and the searches for lower electronic states (144 atoms): 273 s on one H100.", "HSE06 relaxation of the perfect supercell, and band edges in the primitive cell, in our DFT code (144 atoms): 24 s on one H200.", "HSE06 electron–phonon couplings with the band edges in our DFT code (144 atoms): 103 s on one H100.", "DD-r²SCAN in our DFT code: both charges' relaxations, the points of both curves, and the searches for lower electronic states (144 atoms): 268 s on one H100.", "DD-r²SCAN relaxation of the perfect supercell, and band edges in the primitive cell, in our DFT code (144 atoms): 24 s on one H200.", "HISS in our DFT code: both charges' relaxations, the points of both curves, and the searches for lower electronic states (144 atoms): 359 s on one H100.", "HISS relaxation of the perfect supercell, and band edges in the primitive cell, in our DFT code (144 atoms): 34 s on one H200.", "r²SCAN in our DFT code: both charges' relaxations, the points of both curves, and the searches for lower electronic states (144 atoms): 1,146 s on 32 vCPUs (AMD EPYC 9755).", "r²SCAN relaxation of the perfect supercell, and band edges in the primitive cell, in our DFT code (144 atoms): 17 s on 32 vCPUs (AMD EPYC)."]}